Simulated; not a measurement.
{"formula": "HgH4TeO6", "space_group": "Pna2_1", "property": "effective masses", "method": {"name": "r²SCAN+rVV10 without spin–orbit coupling or phonons, as the bare bands' conductivity masses, averaged over each edge's carriers at 300 K", "program": "The DFT code and BoltzTraP2 26.3.1", "known_error": "We have no test on bands as narrow as its holes', whose masses depend strongly on the functional, and whose real carriers often hop as small polarons, while in our tests the electrons' masses of 12 semiconductors were 8% off HSE06's."}, "notes": ["A carrier's mass is the harmonic mean over directions.", "The distance to the next band is the least at one k-point, among the states within 0.1 eV of the edge.", "Coordinates of k are in the reciprocal axes of the conventional cell.", "The remaining notes are on the crystal's structure and ground state.", "The gap in r²SCAN+rVV10 is typically 20 to 30% too narrow, by our tests."], "caution": "The crystal's structure or ground state is in some doubt; see the notes after the results.", "values": {"electron_mass_mₑ": 0.49, "electron_masses_by_direction_mₑ": {"along b": 0.38, "along a": 0.56, "along c": 0.58}, "electron_density_of_states_mass_mₑ": 0.49, "effective_density_of_conduction_states_at_300_K_per_cm3": 8.5e+18, "conduction_bottom_at": "Γ", "distance_to_the_next_conduction_band_eV": 1.08, "hole_mass_mₑ": 5.4, "hole_masses_by_direction_mₑ": {"along b": 2.9, "along c": 6.7, "along a": 17}, "hole_density_of_states_mass_mₑ": 6.9, "effective_density_of_valence_states_at_300_K_per_cm3": 4.5e+20, "valence_top_at": "near k = (0.35, 0, 0)", "distance_to_the_next_valence_band_eV": 0.0}, "structure": {"cell": {"a": 10.469, "b": 6.089, "c": 7.958}, "sites": [["Hg", "4a", 0.0134, 0.1336, 0], ["H", "4a", 0.0892, 0.4992, 0.2769], ["H", "4a", 0.1436, 0.2833, 0.5721], ["H", "4a", 0.2105, 0.863, 0.7508], ["H", "4a", 0.24, 0.9212, 0.2824], ["Te", "4a", 0.1411, 0.6389, 0.9905], ["O", "4a", 0.0144, 0.8209, 0.0929], ["O", "4a", 0.0142, 0.4428, 0.906], ["O", "4a", 0.1249, 0.8045, 0.7844], ["O", "4a", 0.1549, 0.4574, 0.1894], ["O", "4a", 0.2211, 0.9629, 0.4005], ["O", "4a", 0.2317, 0.3418, 0.5787]], "relaxed_in": "r²SCAN+rVV10", "starting_structure": "a calculated one from the Materials Project"}, "ground_state": {"method": "r²SCAN+rVV10", "program": "dft", "energy_above_hull_meV_per_atom": 0, "magnetic_order": "none"}, "notes_on_the_results": {"notes": ["The valence band comes within 0.02 eV of its top at Γ too.", "The remaining notes are on the crystal's structure and ground state.", "Learned potentials relaxed some other structures of this formula and put them higher, and DFT didn't calculate them, so one may still be lower."]}, "run_times": {"this_property": ["r²SCAN+rVV10 single point with band energies, 7 runs (48 atoms, 24 k-points): from 11 s (bands at 1 k-point) to 3.0 min (bands at 320 k-points) on 16 vCPUs (AMD EPYC), summing to 9.0 min.", "BoltzTraP2, band interpolation and Boltzmann transport (48 atoms, 9 bands, 349 irreducible k-points): 8 s on 4 vCPUs (Intel Xeon).", "Together these used 2.4 vCPU-hours."]}}